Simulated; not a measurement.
{"formula": "CsFeP2O7", "space_group": "P2_1/c", "property": "refractive index and optical absorption", "method": {"name": "r²SCAN+U by independent particles, moved to HSE06's gap, without excitons, local fields, phonons or spin–orbit coupling", "program": "dft", "known_error": "We have no test on magnets, and in our tests on 54 other crystals with direct gaps over 1.2 eV, it missed the refractive index measured below the gap by 3% on average."}, "notes": ["In a magnet one shift for all transitions is crude, and those within an ion's own shell, which colour many such crystals, are missing.", "The onsets share the error of HSE06's gap. In our tests on 44 magnetic insulators of 3d metals, HSE06 missed the measured gap, mostly an edge of absorption, by 0.7 eV on average, and was usually too wide.", "Coordinates of k are in the reciprocal axes of the conventional cell.", "The remaining notes are on the crystal's structure and ground state.", "In our tests on oxides, the gap in r²SCAN with a U missed measured ones by 0.5 eV on average, and was about as often too wide as too narrow.", "r²SCAN+U can choose the wrong magnetic order, or give one to a crystal that really has none."], "values": {"refractive_index_at_long_wavelengths": 1.7, "electronic_permittivity": 2.9, "refractive_index_at_589_nm": 1.74, "refractive_index_at_589_nm_by_polarisation": {"at 25° from a": 1.71, "at 40° from c": 1.75, "along b": 1.75}, "birefringence_at_long_wavelengths": 0.028, "birefringence_at_589_nm": 0.033, "abbe_number": 28, "onset_of_direct_absorption_at_1_per_μm_eV": 4.02, "onset_above_band_gap_eV": 0.07, "onset_of_direct_absorption_at_10_per_μm_eV": 4.25, "direct_absorption_at_589_nm_per_μm": 0, "efficiency_of_an_ideal_solar_cell_0.5_μm_thick_by_direct_absorption_percent": 0.0}, "structure": {"cell": {"a": 7.712, "b": 9.997, "c": 8.43, "beta": 104.81}, "sites": [["Cs", "4e", 0.1961, 0.2049, 0.0389], ["Fe", "4e", 0.2402, 0.6008, 0.2585], ["P", "4e", 0.1317, 0.5925, 0.8341], ["P", "4e", 0.4234, 0.6258, 0.6815], ["O", "4e", 0.0117, 0.5005, 0.2651], ["O", "4e", 0.0941, 0.7349, 0.77], ["O", "4e", 0.1584, 0.5805, 0.0164], ["O", "4e", 0.3178, 0.5465, 0.7963], ["O", "4e", 0.3183, 0.6007, 0.5068], ["O", "4e", 0.3893, 0.0665, 0.7732], ["O", "4e", 0.433, 0.7273, 0.2322]], "relaxed_in": "r²SCAN+U (U = 2.5 eV on Fe)", "starting_structure": "a measured one from the Crystallography Open Database"}, "ground_state": {"method": "r²SCAN+U", "program": "dft", "energy_above_hull_meV_per_atom": 0, "magnetic_order": "antiferromagnetic"}, "notes_on_the_results": {"notes": ["Every transition is moved up by 1.16 eV, which makes the least direct gap 3.95 eV, as in HSE06. That is also its band gap.", "The transition across r²SCAN+U's least direct gap, at the zone-boundary point k = (0.5, 0, 0), is weak: its Kane energy 2|p|²/m is 0.02 eV, as a mean over polarisations. No transition at that point up to 3.0 eV higher has a mean Kane energy of 1 eV.", "Some polarisation reaches 1 per μm at 3.97 eV, and at 4.07 eV all of them do, a spread of 0.09 eV. The first polarisation lies nearly perpendicular to the bc plane and the last at 6° from c, 86° apart.", "Up to 11 eV, the mean ε₂, smoothed by 0.1 eV, has a peak of 1.8 at 4.5 eV."]}, "run_times": {"this_property": ["HSE06 single point with band energies (44 atoms, 20 k-points, bands at 7 k-points, spin-polarised): 1.7 min on 32 vCPUs (AMD EPYC).", "r²SCAN+U single point with independent-particle optics (44 atoms, 72 k-points, 36-point k-mesh for the optics, 307 bands, k·p interpolation between the k-points, spin-polarised): 4.5 min on 16 vCPUs (AMD EPYC).", "r²SCAN+U single point with independent-particle optics (44 atoms, 72 k-points, 1 k-point for the optics, 89 empty bands, spin-polarised): 3.5 min on 16 vCPUs (AMD EPYC).", "Together these used 3.0 vCPU-hours."]}}